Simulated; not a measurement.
{"formula": "Ba(ClO3)2·H2O", "space_group": "C2/c", "property": "point defect", "of": {"defect": "C on O's site", "site": ["O", "8f", 0.191, 0.4106, 0.5306]}, "method": {"name": "r²SCAN supercell at one k-point, searched from several starting structures in PBEsol, corrected for its size, and set against HSE06's band edges", "program": "VASP 6.6.1, with our DFT code for the band edges and the permittivity, and pydefect 0.10.1 for the correction", "known_error": "Twenty-four acceptors' levels were 0.26 eV from measured ones on average, and mostly too deep; formation energies were 0.5 eV off for Schottky and Frenkel pairs, nearly all in halides, and a like calculation of neutral oxygen vacancies was 0.8 eV off."}, "notes": ["Charges from +4 to −2 were calculated, in a supercell of 96 atoms whose images lie 11.9 Å apart. There, at one mean-value k-point, away from Γ, VASP relaxed 28 defect structures with PBEsol, and then, with r²SCAN, the best at each charge that the defect held. A relaxation stops, often at its first step in the second functional, once it is predicted to gain under 4 meV more in the first or 8 meV in the second, and that gain is counted. One that runs out of steps may have up to 50 meV left. The size correction (after Kumagai and Oba) uses a static permittivity of 6.2 to 7.9 by axis. Of two sites it is on the one that is lowest at a charge of −2, by 0.05 eV in PBEsol. Its other charges were started only there, and on another site its levels may differ. Of the four sites that O has, only three were calculated.", "Only the nearest neighbours are listed, so longer bonds may be left out.", "The remaining notes are on the crystal's structure and ground state.", "The gap in r²SCAN is typically 20 to 30% too narrow, by our tests."], "caution": "Some of these results are doubtful; see the notes after them.", "values": {"stable_charges": null, "transition_levels": null, "formation_energy_with_fermi_level_at_valence_band_top_eV": null, "formation_energy_with_fermi_level_in_mid_gap_eV": null}, "structure": {"cell": {"a": 12.572, "b": 7.858, "c": 8.922, "beta": 131.6}, "sites": [["Ba", "4e", 0, 0.1441, 0.25], ["H", "8f", 0.0419, 0.2715, 0.8651], ["Cl", "8f", 0.1953, 0.4755, 0.6928], ["O", "4e", 0, 0.8008, 0.25], ["O", "8f", 0.1153, 0.3605, 0.1191], ["O", "8f", 0.1523, 0.0174, 0.6364], ["O", "8f", 0.191, 0.4106, 0.5306]], "relaxed_in": "r²SCAN", "starting_structure": "a measured one from the Crystallography Open Database"}, "ground_state": {"method": "r²SCAN", "program": "our DFT code", "energy_above_hull_meV_per_atom": 97, "magnetic_order": "none"}, "notes_on_the_results": {"notes": ["The band edges are HSE06's, by our DFT code, 7.1 eV apart. Aligned by the mean electrostatic potential, HSE06's valence-band top lies 0.79 eV below r²SCAN's, and its conduction-band bottom 0.47 eV above r²SCAN's, whose gap is 5.84 eV with the supercell's settings. Unless it is said below, a deep level stays put while those edges move, so its depth changes by that edge's shift.", "The defect's levels aren't settled, since at a charge of +3, +2, +1, −1 and −2 a run didn't finish or didn't settle, and at a charge of +4 the whole cell rearranged.", "The study goes on without counting those runs of the defect, so none of the numbers below is settled. That leaves no calculated state at a charge of +4 and +3, though one there may be stable. It may lie far lower, so any formation energy below may be far too high, and any charge beyond those that were calculated is a guess. As the Fermi level rises through the gap, the defect's charge goes from 0 to −1, then −2. (0/−1) isn't settled: it comes out 4.03 eV above the valence-band top and 3.07 eV below the conduction-band bottom, but would move towards the trapped hole's level by as much as that one is too deep. The crossing (0/−2) doesn't depend on that, and lies 4.15 eV above the valence-band top. (−1/−2) lies 4.27 eV above the valence-band top and 2.83 eV below the conduction-band bottom: its hole traps itself on a pair of O that were 4.03 Å apart. That comes from the closed shell's own orbital, counted from the band edge, which avoids the self-interaction that spreads such a carrier. This level moves with that edge, so HSE06's shift is no part of its depth.", "At a charge of −2, it has 2 O at 1.21 Å, where O had 1 Cl at 1.50 Å (of which 1 Cl is now 2.01 Å away), and lies 0.8 Å off the site, and 3 O atoms have moved 1.8 to 2.2 Å off their sites. At a charge of 0, it has 2 O at 1.21 Å, where O had 1 Cl at 1.50 Å (of which 1 Cl is now 1.97 Å away), and lies 0.7 Å off the site, and one O atom has moved 2.4 Å towards the defect's site. At a charge of −1 the defect has the trapped hole. It is shared by two O, which close from 4.03 to 3.58 Å and hold 35% and 31% of its orbital. Another bond of 1.55 Å, between one H and one O, shortens by 0.52 Å.", "Formation energy, not settled: 4.73 eV with the Fermi level in mid-gap (4.73 eV at the valence-band top and −1.17 eV at the conduction-band bottom), with chemical potentials, counted from the elements at 0 K, of −5.38 eV for C and 0.00 eV for O, in equilibrium with solid BaCl₂ from the Materials Project, solid BaCl₂·2H₂O from the Materials Project, solid Ba₃(CO₃)Cl₄ from the Materials Project and solid Ba(OH)Cl·2H₂O from the Materials Project. By these energies the crystal can't form from Cl₂, H₂ and O₂ at 1000 K and 1 bar (−1.20 eV for Cl, −0.71 eV for H and −1.10 eV for O), so, of the growths that its competing phases allow, the one that needs the least of those gases is taken, whether or not it is the best. Where the energy is below zero, the defect would form until it had moved the Fermi level. These energies put the crystal 82 meV per atom above its competing phases of other formulas, so it is taken as level with them, which narrows the chemical potentials' range or fixes them.", "At a charge of −1 the defect can capture an electron from the conduction-band bottom, which frees 2.83 eV. Its luminescence isn't settled, since its levels aren't, so these numbers are only for information. The atoms then move, by 4.7 amu^½ Å in mass-weighted distance, and give 1.74 eV to phonons, so the emission peaks at 1.09 eV. Of that relaxation, 0.41 eV is the correction for the cell's size, mostly for the ions' polarisation beyond it. The motion and its forces are only those within the cell. By the forces that set off that motion, the phonons' mean energy is 62 meV, and so the Huang–Rhys factor is 28. That makes the band 0.78 eV wide at half its height in the cold, and 0.85 eV at 300 K. The two states' parabolas cross 0.17 eV up, which is the classical barrier to capture without light. Any error in HSE06's gap passes into these energies.", "At a charge of +4, +3, +2, +1, −1 and −2 at least one starting structure didn't settle, or rearranged the whole cell, and is left out. It didn't settle on every site, so a lower one may have been missed. At a charge of +1, r²SCAN's own state would be stable. It is left out, since this method can't put a further hole's energy on the same footing as the trapped first one's, so the defect may well turn positive.", "These further numbers aren't settled. A state at a charge of +4 isn't counted, since the whole cell rearranged. States at a charge of +2 and +1 aren't counted, since this method can't put a further, loosely held hole on the same footing as the trapped first one. If they are counted, then by r²SCAN's own states, at +4, +2, +1, 0, −1 and −2, without the trapped one, (+4/+2) lies 0.49 eV above the valence-band top, (+2/+1) lies 1.04 eV above the valence-band top and (+1/0) lies 2.46 eV above the valence-band top."]}, "run_times": {"this_property": ["Our DFT code, r²SCAN single point (24 atoms, 3×3×3 k-mesh): 10 s on 4 vCPUs (Intel Xeon).", "Our DFT code, HSE06 single point with band energies (24 atoms, 16 k-points, bands at 4 k-points): 65 s on 16 vCPUs (AMD EPYC).", "Our DFT code, r²SCAN single point with band energies (24 atoms, 60 k-points, bands at 4 k-points): 9 s on 16 vCPUs (Intel Xeon).", "Our DFT code, r²SCAN DFPT Γ-point phonons, permittivity and Born charges with their ground state (24 atoms, 3×3×3 k-mesh, further k-points of its own for the field's response): 28 s on 16 vCPUs (AMD EPYC).", "pydefect, finite-size charge corrections, 24 runs: 2 to 4 s each on 4 vCPUs, summing to 59 s.", "Its runs, timed or not, include those on the perfect crystal, and any on an element, but not those behind its hull of competing phases."]}}